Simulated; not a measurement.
{"formula": "Mn2MoAl", "space_group": "Fm-3m", "property": "Bader charges", "method": {"name": "r²SCAN, with Bader's analysis of the density", "program": "our DFT code", "known_error": "In our tests on over 100 crystals, our DFT code's and VASP's mean charges of an element differed by 0.01 e in the median, and by about 0.3 e at most, in perchlorates, where our DFT code's match a calculation with all the electrons."}, "notes": ["A Bader charge is not an oxidation state: in a salt it's usually smaller, and in an alloy it also counts how the atoms share the space.", "Our own script averages the atoms' charges, and gives any maximum of the density on a bond between two like atoms of a non-metal or metalloid to those atoms.", "Electrons between the atoms, as in an electride, count as an atom's unless the density has a maximum there.", "The remaining notes are on the crystal's structure and ground state.", "r²SCAN can give a metal moments that are too large, or that the real one lacks, and can choose the wrong order.", "r²SCAN's large moments on Mn made several metals' volumes over 5% too large in our tests."], "structure": {"cell": {"a": 6.141}, "sites": [["Mn", "8c", 0.25, 0.25, 0.25], ["Mo", "4a", 0, 0, 0], ["Al", "4b", 0.5, 0.5, 0.5]], "relaxed_in": "r²SCAN", "starting_structure": "a calculated one from the Open Quantum Materials Database"}, "values": {"mean_charges_e": {"Mn": -0.09, "Mo": -0.35, "Al": 0.53}, "mean_basin_volumes_Å3": {"Mn": 13.8, "Mo": 18.4, "Al": 11.9}}, "ground_state": {"method": "r²SCAN", "program": "our DFT code", "energy_above_hull_meV_per_atom": 73, "magnetic_order": "ferrimagnetic"}, "run_times": {"this_property": ["Our DFT code, r²SCAN single point with Bader charges (4 atoms, 15×15×15 k-mesh, spin-polarised): 29 s on 4 vCPUs (AMD EPYC)."]}}